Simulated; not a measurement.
{"formula": "Er3CoSi3", "space_group": "C2/m", "property": "Bader charges", "method": {"name": "r²SCAN, with Bader's analysis of the density", "program": "our DFT code", "known_error": "In our tests on ten compounds of lanthanides with 4f in the core, our DFT code's charge on the lanthanide was 0.03 to 0.08 e higher than VASP's, and no other element's differed by more."}, "notes": ["Sites are numbered by element in the order of the structure's list, and are given only where an element's atoms differ by 0.05 e or more.", "A Bader charge is not an oxidation state: in a salt it's usually smaller, and in an alloy it also counts how the atoms share the space.", "Our own script averages the atoms' charges, and gives any maximum of the density on a bond between two like atoms of a non-metal or metalloid to those atoms.", "Electrons between the atoms, as in an electride, count as an atom's unless the density has a maximum there.", "The remaining notes are on the crystal's structure and ground state.", "Er is calculated as trivalent, with its 4f electrons held in the core, so their moment and levels are left out. Its PAW file is pslibrary's, regenerated with an added f projector that was set by agreement with VASP.", "r²SCAN puts the magnetic metals Cr, Fe and Co too low in energy beside many of their compounds, so one that has been made can seem unstable, most of all where that element is among its competing phases.", "r²SCAN can give a metal moments that are too large, or that the real one lacks, and can choose the wrong order."], "values": {"mean_charges_e": {"Er": 1.45, "Co": -0.65, "Si": -1.23}, "charges_of_unlike_sites_e": {"Er1": 1.52, "Er2": 1.39, "Er3": 1.44, "Si1": -0.76, "Si2": -1.49, "Si3": -1.45}, "mean_basin_volumes_Å3": {"Er": 16.5, "Co": 15.5, "Si": 22.6}}, "structure": {"cell": {"a": 10.292, "b": 4.143, "c": 13.332, "beta": 110.88}, "sites": [["Er", "4i", 0.0277, 0, 0.3809], ["Er", "4i", 0.1008, 0, 0.9201], ["Er", "4i", 0.2481, 0, 0.2274], ["Co", "4i", 0.2519, 0, 0.5867], ["Si", "4i", 0.3591, 0, 0.4557], ["Si", "4i", 0.3858, 0, 0.9236], ["Si", "4i", 0.4463, 0, 0.759]], "relaxed_in": "r²SCAN", "starting_structure": "a calculated one from the Materials Project"}, "ground_state": {"method": "r²SCAN", "program": "our DFT code", "energy_above_hull_meV_per_atom": 2, "magnetic_order_without_4f_moments": "antiferromagnetic"}, "run_times": {"this_property": ["Our DFT code, r²SCAN single point with Bader charges (28 atoms, 200 k-points, spin-polarised): 1.9 min on 16 vCPUs (AMD EPYC)."]}}